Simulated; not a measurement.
{"formula": "C6H12O14P2Zn", "space_group": "P-1", "property": "Seebeck coefficient against doping and temperature", "of": {"carriers": "holes"}, "method": {"name": "Boltzmann equation at a constant relaxation time, on r²SCAN's bands with spin–orbit coupling and without rVV10", "program": "The DFT code and BoltzTraP2 26.3.1", "known_error": "In our only tests with gaps over 1 eV in r²SCAN, on three oxides and TiCoSb, whose gaps reach 2.2 eV, it fell short of all 14 measured coefficients, typically by a third. Our checks add no k-points between the lines that a note describes, so a value can occasionally be off by several times what they show, above all where many bands cross near an edge, as in a supercell."}, "notes": ["Each mass is that of one parabolic band with as many holes and the same conductivity or Seebeck coefficient.", "The values without an axis are for grains of all orientations side by side. In so low a symmetry the axes are the conductivity's principal ones, which are found anew at each doping and temperature.", "While one sign of carrier conducts, the coefficient depends on how the relaxation time changes with energy, and not on its length. The second set of values has scattering in proportion to the density of states, which in doped crystals missed measurements by more, nearly always falling short, and sometimes had the wrong sign.", "The highest power factor is sought among the dopings of 10¹⁷ to 10²¹ per cm³ that give the coefficient the carriers' own sign, and leave the Fermi level within 0.5 eV of the gap.", "Doping only moves the Fermi level in the static crystal's bands, which is crude at 10²¹ per cm³. Phonon drag and polarons are left out, and whether the crystal can be so doped or so heated isn't calculated.", "The remaining notes are on the crystal's structure and ground state.", "The gap in r²SCAN+rVV10 is typically 20 to 30% too narrow, by our tests."], "caution": "Some of these results are doubtful; see the notes after them.", "structure": {"cell": {"a": 5.066, "b": 5.31, "c": 11.747, "alpha": 86.73, "beta": 88.59, "gamma": 86.29}, "sites": [["Zn", "1a", 0, 0, 0], ["H", "2i", 0.0571, 0.9942, 0.3998], ["H", "2i", 0.2112, 0.1564, 0.7982], ["H", "2i", 0.2983, 0.0616, 0.2826], ["H", "2i", 0.3796, 0.7568, 0.8346], ["H", "2i", 0.4385, 0.1254, 0.8879], ["H", "2i", 0.4499, 0.3049, 0.5545], ["C", "2i", -0.0174, 0.6423, 0.6751], ["C", "2i", 0.1328, 0.1252, 0.3355], ["C", "2i", 0.2102, 0.5696, 0.5992], ["P", "2i", 0.2674, 0.4942, 0.1348], ["O", "2i", 0.0861, 0.5485, 0.2485], ["O", "2i", 0.1603, 0.2888, 0.0732], ["O", "2i", 0.2801, 0.7552, 0.078], ["O", "2i", 0.281, 0.045, 0.8605], ["O", "2i", 0.2964, 0.3313, 0.6101], ["O", "2i", 0.3036, 0.7259, 0.5309], ["O", "2i", 0.4504, 0.5826, 0.8177]], "relaxed_in": "r²SCAN+rVV10", "starting_structure": "a measured one from the Crystallography Open Database"}, "values": {"net_doping_per_cm3": [1e+18, 1e+19, 1e+20, 1e+21], "seebeck_coefficient_microvolt_per_K": {"300 K": [727, 528, 331, 144], "600 K": [781, 582, 384, 184], "900 K": [796, 598, 399, 196]}, "seebeck_coefficient_with_scattering_by_density_of_states_microvolt_per_K": {"300 K": [680, 482, 285, 101], "600 K": [751, 553, 355, 158], "900 K": [778, 580, 381, 180]}, "seebeck_coefficient_by_axis_microvolt_per_K": {"best conducting": {"300 K": [725, 527, 330, 142], "600 K": [778, 579, 381, 180], "900 K": [793, 595, 396, 193]}, "second": {"300 K": [736, 538, 341, 153], "600 K": [789, 591, 392, 192], "900 K": [803, 604, 405, 202]}, "third": {"300 K": [705, 507, 310, 125], "600 K": [767, 569, 370, 172], "900 K": [790, 591, 393, 191]}}, "conductivity_over_relaxation_time_1e18_per_ohm_m_s": {"300 K": [0.0028, 0.028, 0.27, 2.4], "600 K": [0.0018, 0.018, 0.18, 1.6], "900 K": [0.0013, 0.013, 0.13, 1.2]}, "conductivity_over_relaxation_time_by_axis_1e18_per_ohm_m_s": {"best conducting": {"300 K": [0.0049, 0.049, 0.48, 4.2], "600 K": [0.0031, 0.031, 0.31, 2.8], "900 K": [0.0022, 0.022, 0.22, 2.0]}, "second": {"300 K": [0.0026, 0.026, 0.26, 2.3], "600 K": [0.0018, 0.018, 0.18, 1.7], "900 K": [0.0014, 0.014, 0.13, 1.2]}, "third": {"300 K": [0.00085, 0.0085, 0.082, 0.65], "600 K": [0.00048, 0.0048, 0.047, 0.41], "900 K": [0.00033, 0.0033, 0.032, 0.29]}}, "fermi_level_below_the_valence_band_top_eV": {"300 K": [-0.16, -0.1, -0.04, 0.03], "600 K": [-0.38, -0.26, -0.14, -0.01], "900 K": [-0.61, -0.44, -0.26, -0.07]}, "conductivity_mass_in_electron_masses": {"300 K": [10, 10, 10, 12], "600 K": [15, 15, 16, 17], "900 K": [22, 22, 22, 24]}, "seebeck_mass_in_electron_masses": {"300 K": [6.1, 6.1, 6.1, 5.8], "600 K": [4.6, 4.6, 4.6, 4.2], "900 K": [3.5, 3.5, 3.4, 3.1]}, "highest_power_factor_over_relaxation_time_1e10_W_per_m_K2_s": {"300 K": 5.2, "600 K": 5.5, "900 K": 4.5}, "doping_at_that_power_factor_per_cm3": {"300 K": 7e+20, "600 K": 9e+20, "900 K": 1e+21}, "seebeck_coefficient_at_that_power_factor_microvolt_per_K": {"300 K": 174, "600 K": 194, "900 K": 200}, "gap_of_these_bands_eV": 3.74}, "ground_state": {"method": "r²SCAN+rVV10", "program": "dft", "energy_above_hull_meV_per_atom": 133, "magnetic_order": "none"}, "notes_on_the_results": {"notes": ["The holes are so heavy that they may hop rather than move in bands, which the calculation assumes.", "The bands have a gap of 3.74 eV, against a gap of 3.74 eV without spin–orbit coupling.", "Within 0.3 eV of their top, the valence bands have maxima at the zone-boundary point k = (0.5, 0.5, 0.5) (one valley) and at the zone-boundary point k = (0.5, 0.5, 0) (one valley, 0.05 eV lower). Here k is in the reciprocal axes of the conventional cell. Valleys with a barrier of under 15 meV between them count as one. Where two bands cross, the interpolation can make the crossing look like a valley.", "The sums count the calculated bands' states within 1.2 eV of the band edges, with BoltzTraP2's limit on the Fermi function's argument (fd._FD_XMAX) set to 60. For the second set, our script finds the mean squared velocity at each energy in bins of 0.005 meV, on up to eight randomly shifted k-meshes.", "BoltzTraP2 interpolated the bands from 900 k-points that symmetry leaves distinct, and misses further points near the edges by about 1 meV. The crystal's lattice planes lie up to 11.7 Å apart, so each k-point near a band edge was put on a line of 16 across the zone, at right angles to those planes. As a check, the sums were repeated with lines of half as many, and with a Fourier series that is smoother from one line to the next, each time with other random shifts. That changes the given tables of Seebeck coefficients and conductivities by 2% or less, with a coefficient's size taken as at least 86 μV/K and at most 500.", "The remaining notes are on the crystal's structure and ground state.", "Its volume ends 6% smaller than in the measured structure from which it began. The calculation leaves out thermal and zero-point expansion."]}, "run_times": {"this_property": ["r²SCAN single point, 2 runs (35 atoms): 8 s (32 k-points) and 17 s (128 k-points) on 16 vCPUs (AMD EPYC).", "r²SCAN single point with band energies, 3 runs (35 atoms, 32 k-points): from 11 s (bands at 38 k-points) to 27 s (bands at 134 k-points) on 16 vCPUs (AMD EPYC), summing to 50 s.", "r²SCAN+SOC single point with band energies, 2 runs (35 atoms, 32 k-points): 46 s (bands at 68 k-points) and 80 s (bands at 117 k-points) on 16 vCPUs (Intel Xeon).", "r²SCAN+SOC single point with band energies, 3 runs (35 atoms, 32 k-points): from 1.7 min (bands at 250 k-points) to 3.7 min (bands at 249 k-points) on 16 vCPUs (Intel Xeon), summing to 8.8 min.", "BoltzTraP2, band interpolation and Boltzmann transport, 3 runs (35 atoms, 9 bands): from 11 s (452 irreducible k-points) to 30 s (900 irreducible k-points) on 4 vCPUs (AMD EPYC), summing to 71 s.", "BoltzTraP2, band interpolation and search for valleys (35 atoms, 9 bands, 157 irreducible k-points): 2 s on 4 vCPUs (Intel Xeon).", "Together these used 3.3 vCPU-hours."]}}